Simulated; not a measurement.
{"formula": "VB2O4", "space_group": "C2/c", "property": "Bader charges", "method": {"name": "r²SCAN+U (U = 1 eV on V), with Bader's analysis of the density", "program": "our DFT code", "known_error": "In our tests on over 100 crystals, our DFT code's and VASP's mean charges of an element differed by 0.01 e in the median, and by about 0.3 e at most, in perchlorates, where our DFT code's match a calculation with all the electrons."}, "notes": ["A Bader charge is not an oxidation state: in a salt it's usually smaller, and in an alloy it also counts how the atoms share the space.", "Our own script averages the atoms' charges, and gives any maximum of the density on a bond between two like atoms of a non-metal or metalloid to those atoms.", "The remaining notes are on the crystal's structure and ground state.", "In our tests on oxides, the gap in r²SCAN with a U missed measured ones by 0.5 eV on average, and was about as often too wide as too narrow.", "r²SCAN+U can choose the wrong magnetic order, or give one to a crystal that really has none."], "values": {"mean_charges_e": {"V": 1.53, "B": 2.43, "O": -1.6}, "mean_basin_volumes_Å3": {"V": 9.6, "B": 1.2, "O": 11.1}}, "structure": {"cell": {"a": 9.576, "b": 5.574, "c": 4.443, "beta": 108.67}, "sites": [["V", "4e", 0, 0.1413, 0.25], ["B", "8f", 0.1864, 0.3928, 0.8752], ["O", "8f", 0.1389, 0.4128, 0.5334], ["O", "8f", 0.1481, 0.1508, 0.9797]], "relaxed_in": "r²SCAN+U (U = 1 eV on V)", "starting_structure": "a calculated one from the Open Quantum Materials Database"}, "ground_state": {"method": "r²SCAN+U", "program": "our DFT code", "energy_above_hull_meV_per_atom": 0, "magnetic_order": "antiferromagnetic"}, "run_times": {"this_property": ["Our DFT code, r²SCAN+U single point with Bader charges (28 atoms, 200 k-points, spin-polarised): 54 s on 16 vCPUs (AMD EPYC)."]}}